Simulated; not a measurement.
{"formula": "AgMoO2(PO4)", "space_group": "P2_1/c", "property": "point defect", "of": {"defect": "Ta on Mo's site", "site": ["Mo", "4e", 0.3759, 0.6019, 0.1311]}, "method": {"name": "r²SCAN supercell at one k-point, searched from several starting structures in PBEsol, relaxed in VASP, given its energies by single points in our DFT code, corrected for its size, and set against HSE06's band edges", "program": "VASP 6.6.1 for the supercells' structures, with our DFT code for their energies, our DFT code for the band edges and the permittivity, our DFT code for the search for higher spins, and pydefect 0.10.1 for the correction", "known_error": "Twenty-four acceptors' levels were 0.26 eV from measured ones on average, and mostly too deep, and localised holes were up to 0.8 eV too deep; formation energies were 0.5 eV off for Schottky and Frenkel pairs, nearly all in halides, and a like calculation of neutral oxygen vacancies was 0.8 eV off. All those tests but the oxygen vacancies' had VASP's energies for the supercells, and not our DFT code's. For those energies the cells weren't relaxed again in our DFT code, which would usually change the energies only slightly. A capture's relaxation and emission peak are more sensitive to that."}, "notes": ["Where Ta has a partly filled d or f shell, its levels are less sure, since r²SCAN misplaces such a shell.", "Spin–orbit coupling is left out, though it is strong in the 5d shell of Ta, so any level or spin that involves that shell is less sure.", "The remaining notes are on the crystal's structure and ground state.", "r²SCAN puts Cu's and Ag's filled d levels too high, so such a compound's gap is typically 0.8 to 1.5 eV too narrow, and can close."], "caution": "Some of these results are doubtful; see the notes after them.", "structure": {"cell": {"a": 6.346, "b": 11.924, "c": 13.408, "beta": 115.66}, "sites": [["Ag", "4e", 0.0829, 0.213, 0.1255], ["Ag", "4e", 0.3725, 0.7019, 0.8587], ["Mo", "4e", 0.1438, 0.1014, 0.8851], ["Mo", "4e", 0.3759, 0.6019, 0.1311], ["P", "4e", 0.1897, 0.1129, 0.4356], ["P", "4e", 0.3663, 0.5414, 0.6233], ["O", "4e", 0.0373, 0.1644, 0.7556], ["O", "4e", 0.0626, 0.5683, 0.1208], ["O", "4e", 0.1072, 0.9613, 0.8581], ["O", "4e", 0.1492, 0.6164, 0.5959], ["O", "4e", 0.1957, 0.2374, 0.4656], ["O", "4e", 0.2741, 0.6752, 0.0078], ["O", "4e", 0.2918, 0.0704, 0.0624], ["O", "4e", 0.2955, 0.096, 0.3526], ["O", "4e", 0.3342, 0.0509, 0.5429], ["O", "4e", 0.444, 0.7037, 0.2316], ["O", "4e", 0.4765, 0.1083, 0.9174], ["O", "4e", 0.4961, 0.5248, 0.7476]], "relaxed_in": "r²SCAN", "starting_structure": "a calculated one from the Materials Project"}, "values": {"host_band_gap_eV": 3.35, "stable_charges": null, "transition_levels": [{"charges": "+1/0", "above_valence_band_eV": null, "below_conduction_band_eV": null}, {"charges": "0/-1", "above_valence_band_eV": 1.29, "below_conduction_band_eV": 2.06, "kind": "hole localised at the defect"}], "formation_energy_with_fermi_level_at_valence_band_top_eV": {"+1": null, "0": 1.91, "-1": 3.2}, "formation_energy_with_fermi_level_in_mid_gap_eV": 1.52, "growth_for_these_energies": {"favours_the_defect": "most", "chemical_potentials_from_elements_at_0_K_eV": {"Ta": -8.71, "Mo": -5.15}, "in_equilibrium_with": ["elemental Ag", "O₂ gas at 1000 K and 1 bar", "solid TaO(PO₄) from the Materials Project"]}, "unpaired_electrons": {"+1": null, "0": 1, "-1": 0}, "capture_of_a_carrier": {"charge_before": 0, "captures": "electron", "zero_phonon_line_eV": 2.06, "relaxation_energy_eV": 0.82, "mean_phonon_energy_meV": 62, "huang_rhys_factor": null, "classical_barrier_to_nonradiative_capture_eV": 0.47, "emission_peak_if_radiative_eV": 1.24, "emission_width_at_300_K_eV": 0.58}}, "ground_state": {"method": "r²SCAN", "program": "our DFT code", "energy_above_hull_meV_per_atom": 0, "magnetic_order": "none"}, "notes_on_the_results": {"notes": ["Charges from +1 to −1 were calculated, in a supercell of 144 atoms whose images lie 12.7 Å apart. There, at one mean-value k-point, away from Γ, VASP relaxed ten defect structures with PBEsol, and then, with r²SCAN, the best at each charge that the defect held. A relaxation stops, often at its first step in the second functional, once it is predicted to gain under 4 meV more in the first or 8 meV in the second, and that gain is counted. One that runs out of steps may have up to 50 meV left. The size correction (after Kumagai and Oba) uses a static permittivity of 12.9 to 18.3 by axis. Of two sites it is on the one that is lowest at a charge of −1, by 0.21 eV in PBEsol. Its other charges were started only there, and on another site its levels may differ.", "Aligned by the mean electrostatic potential, HSE06's valence-band top lies 0.84 eV below r²SCAN's, and its conduction-band bottom 0.37 eV above r²SCAN's, whose gap is 2.15 eV with the supercell's settings. Unless it is said below, a deep level stays put while those edges move, so its depth changes by that edge's shift.", "The formation energies and levels are from single points in our DFT code with r²SCAN, at the same k-point, on the structures that VASP relaxed: the perfect cell's and the defect's at charges of +1, 0 and −1, and also as the trapped hole distorts it. The elements' energies are our DFT code's too, as the chemical potentials are. The structures, the spins, the orbitals that decide which states count and the relaxation that follows a capture are VASP's. So are r²SCAN's own gap and band edges above, and the energy by which the perfect crystal traps a carrier, which therefore compares only roughly with the energies here.", "The level (+1/0) isn't settled, since if the localised hole comes out too deep, it comes out too near the valence band. At the level (0/−1) the hole is localised on a single Ag (one with 3 O neighbours). Its energy is taken from the orbital that it empties, in the distorted cell with that orbital filled, since r²SCAN would spread it out, and moves with the valence-band top from r²SCAN to HSE06.", "At a charge of −1, it has 6 O at 1.82 to 2.18 Å, where Mo had 6 O at 1.72 to 2.13 Å. At a charge of +1, it has 6 O at 1.87 to 2.11 Å, where Mo had 6 O at 1.72 to 2.13 Å. At a charge of 0 the defect has the localised hole. 61% of its orbital is on one Ag, with 17% on one O nearby. The Ag's 3 bonds to O, of 2.35 to 2.56 Å, shorten by between 0.00 and 0.29 Å. The Ag moves 0.29 Å relative to those neighbours.", "Where a closed shell's last filled and first empty orbitals lay close in energy and were at least partly localised, our DFT code relaxed it in r²SCAN both without spin and as a triplet. For the charge of +1, where they lay 0.03 eV apart, the triplet was then relaxed in VASP too, and there it lies 0.64 eV higher than the closed shell once the spread carriers have moved with the band edges (0.19 eV lower before). So the spin at +1 is unsure in r²SCAN. No state with opposed spins and no net moment was sought.", "At a charge of 0 the defect can capture an electron from the conduction-band bottom, which frees 2.06 eV. The atoms then move, by 4.9 amu^½ Å in mass-weighted distance, and give 0.82 eV to phonons, so the emission peaks at 1.24 eV. Of that relaxation, 0.24 eV is the correction for the cell's size, mostly for the ions' polarisation beyond it. The motion and its forces are only those within the cell. By the forces that set off that motion, the phonons' mean energy is 62 meV, and so the Huang–Rhys factor is 13. That makes the band 0.53 eV wide at half its height in the cold, and 0.58 eV at 300 K. The two states' parabolas cross 0.47 eV up, which is the classical barrier to capture without light. Any error in HSE06's gap passes into these energies. Stiff modes rule the phonons' mean energy, and far softer ones the atoms' motion, so that Huang–Rhys factor can't be trusted. This isn't the light of a transition within Ta's own d or f shells, which wasn't calculated. The electron is taken from its band's edge, though by this method it first traps itself in this crystal, by 0.52 eV, which would lower the zero-phonon line by as much. In our tests in GaN, this method's emission peaks were 0.15 to 0.9 eV too low.", "This method gives each carrier all of its band edge's move from r²SCAN to HSE06, or none of it, though a carrier may really take a part. Carriers that several atoms near the defect share are given none, which may leave the calculated state too low at a charge of +1. So the energy at a charge of +1 turns on that, and isn't settled. That leaves the list of stable charges and the level (+1/0) unsettled.", "By this method a hole also traps itself in the perfect crystal, by 0.62 eV, so no more than the rest of its depth binds it to the defect.", "These numbers aren't settled, and are only for information. The charges that came out stable are +1, 0 and −1. With the Fermi level at the valence-band top, the formation energy came out at 1.37 eV at a charge of +1. Counted from the valence-band top, the runs put the level (+1/0) at 0.54 eV.", "O₂ is taken as no richer than at 1000 K and 1 bar, and all else is at 0 K. With the Fermi level less than 0.15 eV below the conduction-band bottom its energy is below zero, so it would form until it had pushed the Fermi level back.", "By this method, the last hole at a charge of +1 is bound hardly more deeply, if at all, than one that traps itself in the perfect crystal, which gains 0.62 eV with its self-interaction avoided. So it may belong or pass to the host, and that charge may not be stable. This Ta has no valence electron left to give once the defect's charge is −1, so at +1 the further holes are on the host's atoms. Only the nearest neighbours are listed, so longer bonds may be left out. In such a compound of Mo, HSE06's gap may be too wide as well as too narrow, and the levels' depths err with it. The edges' error also passes into the formation energies of charged states, and of those with a shallow or localised carrier."]}, "run_times": {"this_property": ["Our DFT code, r²SCAN single point (72 atoms, 12 k-points): 20 s on 16 vCPUs (Intel Xeon).", "Our DFT code, HSE06 single point with band energies (72 atoms, 6 k-points, bands at 1 k-point): 4.4 min on 32 vCPUs (Intel Xeon).", "Our DFT code, r²SCAN single point with band energies (72 atoms, 24 k-points, bands at 4 k-points): 16 s on 16 vCPUs (AMD EPYC).", "Our DFT code, r²SCAN DFPT Γ-point phonons, permittivity and Born charges with their ground state (72 atoms, 20 k-points, further k-points of its own for the field's response): 19 min on 16 vCPUs (Intel Xeon).", "pydefect, finite-size charge corrections, 21 runs: 2 to 4 s each on 4 vCPUs, summing to 50 s.", "Our DFT code, r²SCAN relaxation of a supercell's atoms, to compare its spins (144 atoms, 1 k-point, 5 steps): 7.5 min on 4 vCPUs (Intel Xeon).", "Our DFT code, r²SCAN relaxation of a supercell's atoms, to compare its spins (144 atoms, 1 k-point, spin-polarised, 6 steps): 9.8 min on 16 vCPUs (Intel Xeon).", "Our DFT code, r²SCAN single point, 5 runs (144 atoms, 1 k-point): from 75 s (charged cell) to 7.0 min on 4 vCPUs (Intel Xeon), summing to 15 min.", "Our DFT code, r²SCAN single point with band energies (72 atoms, 24 k-points, bands at 12 k-points): 5.2 min on 4 vCPUs (Intel Xeon).", "Its runs, timed or not, include those on the perfect crystal, and any on an element, but not those behind its hull of competing phases."]}}